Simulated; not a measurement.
{"formula": "Cs2Ni3S4", "space_group": "Fmmm", "property": "orbital make-up of the electronic states", "method": {"name": "r²SCAN, with Löwdin's projections of the states", "program": "our DFT code", "known_error": "In our tests on 61 crystals, our DFT code and VASP agreed within 0.05 eV on a centre and 1 point on a share nine times in ten, but another choice of orbitals often changes a share by 10 to 60% of itself, and typically moves a centre by 0.1 eV, or by 0.3 for an early metal's d and 0.7 for a metal's p."}, "notes": ["Our DFT code projects the states on free atoms' orbitals, made orthogonal by Löwdin's method, and our own script averages over energy, so counts and shares are approximate.", "A shell's centre is the mean energy of the middle 80% of its filled states, over all its element's atoms, and its marks are the means around their 10% and 90% points. Its count includes its share of the bonds, so a formally empty shell has one too.", "Energies are from the valence-band top, and states are counted down to −12 eV, or −17 for Cs 5p and S 3p. A shell may have gaps between its marks, so its centre is a mean and needn't be a level. Weight in a distant band can pull a mark far out, and the centre too.", "The shares of the highest filled and the lowest empty state are means over any states that are degenerate with them. Those within 0.3 eV can differ, since a flatter band nearby can outweigh that state.", "The rest of the states lies in shells that aren't named, such as most elements' outer s, or in no orbital, as between the atoms. Most metals' empty p shells aren't projected on, so their neighbours' counts and shares take in part of that weight.", "The empty d shell of Cs isn't projected on, so the other atoms' shares take in part of that weight.", "These states are calculated without spin–orbit coupling, which would split Cs 5p.", "The remaining notes are on the crystal's structure and ground state.", "The gap in r²SCAN is typically 20 to 30% too narrow, by our tests."], "values": {"filled_shells": {"Cs 5p": {"electrons_per_atom": 6.0, "centre_eV": -8.97, "lower_mark_eV": -9.4, "upper_mark_eV": -8.4}, "Ni 3d": {"electrons_per_atom": 8.7, "centre_eV": -1.45, "lower_mark_eV": -4.0, "upper_mark_eV": -0.2}, "S 3p": {"electrons_per_atom": 4.8, "centre_eV": -3.61, "lower_mark_eV": -5.6, "upper_mark_eV": -1.0}}, "shares_within_0.3_eV_of_the_valence_band_top_percent": {"Ni 3d": 75, "S 3p": 21, "the rest": 3}, "shares_within_0.3_eV_of_the_conduction_band_bottom_percent": {"Ni 3d": 45, "S 3p": 44, "the rest": 11}, "shares_of_the_highest_filled_state_percent": {"Ni 3d": 52, "S 3p": 47, "the rest": 1}, "shares_of_the_lowest_empty_state_percent": {"Ni 3d": 47, "S 3p": 37, "the rest": 16}}, "structure": {"cell": {"a": 5.916, "b": 10.046, "c": 14.872}, "sites": [["Cs", "8i", 0, 0, 0.337], ["Ni", "4a", 0, 0, 0], ["Ni", "8e", 0.25, 0.25, 0], ["S", "16m", 0, 0.1676, 0.0953]], "relaxed_in": "r²SCAN", "starting_structure": "a calculated one from the Materials Project"}, "ground_state": {"method": "r²SCAN", "program": "our DFT code", "energy_above_hull_meV_per_atom": 0, "magnetic_order": "none"}, "notes_on_the_results": {"notes": ["The highest energy at which Cs 5p holds most of the states is −8.54 eV, and the next band begins 2.50 eV above that."]}, "run_times": {"this_property": ["Our DFT code, r²SCAN single point with density of states (9 atoms, 5×5×5 k-mesh, 12×12×12 k-mesh for the density of states): 26 s on 16 vCPUs (AMD EPYC)."]}}